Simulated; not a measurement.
{"formula": "SrBiO(BO3)", "space_group": "C2/m", "property": "relaxed structure and formation energy", "method": {"name": "r²SCAN", "program": "dft", "known_error": "On oxides and halides in our tests, it missed measured formation enthalpies by 0.07 eV per atom and volumes by 1% on average. Its competing phases and elements may have used any of our builds. Put on one zero, their energies agreed within 0.13 meV per atom in nine of ten, but about one magnetic run in fifty ended in another state."}, "notes": ["DFT took every step of the relaxation. No distortion of lower symmetry was looked for, except any that an order of spins or orbitals brings, so the crystal may be unstable against one.", "The values with spin–orbit coupling rest on a further run, with no atom moved. All the others leave it out. In our tests on four compounds of Pb, formation energies lay 0.12 eV per atom below measured enthalpies on average without the coupling, and 0.03 below with it.", "The hull is built from a list of measured and predicted phases of these elements, in the same method. Most of those were relaxed by a learned potential and then loosely by DFT, which in a few left the potential's cell as it was.", "Without spin–orbit coupling, which lowers free atoms of Tl, Pb, Bi and Po, the cohesive energy is too high.", "A label such as O1 counts that element's sites, in the structure's order.", "With spin–orbit coupling a gap in r²SCAN is usually too narrow, so it needn't be nearer the real one than the gap without."], "caution": "Some of these results are doubtful; see the notes after them.", "structure": {"cell": {"a": 12.425, "b": 5.104, "c": 6.353, "beta": 102.28}, "sites": [["Sr", "4i", 0.1778, 0, 0.213], ["Bi", "4i", 0.4547, 0, 0.2378], ["B", "4i", 0.1146, 0, 0.6701], ["O", "4i", 0.0452, 0, 0.8139], ["O", "4i", 0.3381, 0, 0.9602], ["O", "8j", 0.1454, 0.234, 0.5947]], "relaxed_in": "r²SCAN", "before_relaxation": {"source": "a calculated one from the Open Quantum Materials Database", "space_group": "C2/m", "cell": {"a": 12.187, "b": 5.11, "c": 6.362, "beta": 102.8}, "sites": [["Sr", "4i", 0.1808, 0, 0.2164], ["Bi", "4i", 0.4674, 0, 0.241], ["B", "4i", 0.1118, 0, 0.6663], ["O", "4i", 0.0414, 0, 0.8115], ["O", "4i", 0.3502, 0, 0.9478], ["O", "8j", 0.1434, 0.2341, 0.5911]]}}, "values": {"formation_energy_eV_per_atom": -2.36, "energy_above_hull_meV_per_atom": 51, "cohesive_energy_eV_per_atom": 5.45, "band_gap_eV": 3.31, "gap_is_direct": false, "least_direct_gap_eV": 3.71, "density_g_per_cm3": 6.27, "volume_Å3_per_atom": 14.06, "magnetic_order": "none", "formation_energy_with_spin_orbit_eV_per_atom": -2.306, "band_gap_with_spin_orbit_eV": 3.17, "least_direct_gap_with_spin_orbit_eV": 3.56, "dimensions_of_bonding": 3, "is_polar": false, "nearest_neighbours_Å": {"B–O": 1.37, "Bi–O": 2.03, "Sr–O": 2.65}, "neighbours": {"Sr": "9 O at 2.65 to 2.81 Å", "Bi": "5 O (1 at 2.03, 2 at 2.25 and 2 at 2.57 Å) and 1 Bi at 3.28 Å", "B": "3 O (2 at 1.37 and 1 at 1.38 Å)", "O1": "1 B at 1.38 Å, 2 Bi at 2.57 Å and 2 Sr at 2.71 and 2.74 Å", "O2": "1 Bi at 2.03 Å and 3 Sr (2 at 2.77 and 1 at 2.81 Å)", "O3": "1 B at 1.37 Å, 1 Bi at 2.25 Å (B–O–Bi 98°) and 2 Sr at 2.65 and 2.81 Å"}, "shortest_distances_of_other_pairs_Å": {"Bi–B": 2.79, "Sr–Bi": 3.41}, "lowest_mixture_of_other_formulas": [{"formula": "SrBi2O(BO3)2", "space_group": "P6_3/m", "share_of_atoms": 0.429, "formation_energy_eV_per_atom": -2.243, "structure_is_from": "the Materials Project"}, {"formula": "Sr3(BO3)2", "space_group": "R-3c", "share_of_atoms": 0.393, "formation_energy_eV_per_atom": -3.097, "structure_is_from": "the Materials Project"}, {"formula": "Bi2O3", "space_group": "P2_1/c", "share_of_atoms": 0.179, "formation_energy_eV_per_atom": -1.284, "structure_is_from": "the Materials Project"}], "energy_above_that_mixture_meV_per_atom": 47}, "notes_on_the_results": {"notes": ["Through its 9 O, Sr shares a face with 1 Bi, edges with 5 Sr, 2 Bi and 1 B, and corners with 2 Sr, 4 Bi and 4 B. Through its 5 O, Bi shares a face with 1 Sr, edges with 2 Sr and 2 B, and corners with 4 Sr and 2 Bi (Bi–O–Bi 165°). Through its 3 O, B shares edges with 1 Sr and 2 Bi, and corners with 4 Sr.", "Started from a learned potential's guess instead, DFT relaxes the crystal into another form, which isn't clearly lower.", "The formation energy is relative to fcc Sr (ferromagnetic in r²SCAN, unlike the real metal; the moments lower that metal by about 8 meV per Sr atom), rhombohedral Bi, α-rhombohedral B and O₂ molecules.", "The crystal lies 51 meV per atom above another structure of this formula, one built by analogy with a form of PbBiBO₄, in space group P2_1/c. That structure has a formation energy of −2.411 eV per atom and 14.4 Å³ per atom, and is listed with 28 atoms in its primitive cell. On its own mesh of k-points, that structure's gap is 4.0 eV in r²SCAN.", "No moments survive from a start with parallel spins.", "The band gap is indirect, from the zone-boundary point k = (0.5, 0.5, 0) to the zone-boundary point k = (1, 0, 0). The least direct gap lies at a point near k = (1, 0.13, 0). Here k is in the reciprocal axes of the conventional cell.", "Without spin–orbit coupling, a wide gap in r²SCAN of an oxide of Bi is typically within about 10% of the measured edge of absorption."]}, "run_times": {"relaxation_and_ground_state": ["The learned potential PET-MAD, first guess at the structure, which DFT may not use (14 atoms): 16 s on 4 vCPUs (Intel Xeon).", "r²SCAN single point, 4 runs (14 atoms): from 7 s (36 k-points) to 16 s (192 k-points) on 4 vCPUs (AMD EPYC), summing to 48 s.", "r²SCAN single point (14 atoms, 243 k-points): 10 s on 16 vCPUs (AMD EPYC).", "r²SCAN relaxation, 2 runs (14 atoms): 5 s (50 k-points, 4 steps) and 9 s (48 k-points, 9 steps) on 16 vCPUs (AMD EPYC).", "r²SCAN relaxation (14 atoms, 36 k-points, 8 steps): 12 s on 4 vCPUs (AMD EPYC).", "r²SCAN single point with band energies (14 atoms, 50 k-points, bands at 107 k-points): 9 s on 16 vCPUs (AMD EPYC).", "r²SCAN single point with band energies, 3 runs (14 atoms, 50 k-points): from 12 s (bands at 45 k-points) to 19 s (bands at 30 k-points) on 4 vCPUs (AMD EPYC), summing to 44 s.", "r²SCAN+SOC single point with band energies, 2 runs (14 atoms, 36 k-points): 10 s (bands at 12 k-points) and 10 s (with a search for the band edges over many further k-points) on 16 vCPUs (AMD EPYC).", "Together these used 22 vCPU-minutes."]}}